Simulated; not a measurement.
{"formula": "Rb3PuV2O8", "space_group": "P-3m1", "property": "Bader charges", "method": {"name": "r²SCAN+U (U = 1 eV on Pu and 1 eV on V), with Bader's analysis of the density", "program": "our DFT code", "known_error": "In our tests on over 100 crystals, our DFT code's and VASP's mean charges of an element differed by 0.01 e in the median, and by about 0.3 e at most, in perchlorates, where our DFT code's match a calculation with all the electrons."}, "notes": ["Sites are numbered by element in the order of the structure's list, and are given only where an element's atoms differ by 0.05 e or more.", "A Bader charge is not an oxidation state: in a salt it's usually smaller, and in an alloy it also counts how the atoms share the space.", "Our own script averages the atoms' charges, and gives any maximum of the density on a bond between two like atoms of a non-metal or metalloid to those atoms.", "The values leave out spin–orbit coupling.", "The remaining notes are on the crystal's structure and ground state.", "With spin–orbit coupling a gap in r²SCAN+U is usually too narrow, so it needn't be nearer the real one than the gap without.", "r²SCAN+U can choose the wrong magnetic order, or give one to a crystal that really has none."], "caution": "The crystal's structure or ground state is in some doubt; see the notes after the results.", "values": {"mean_charges_e": {"Rb": 0.87, "Pu": 2.21, "V": 2.25, "O": -1.16}, "charges_of_unlike_sites_e": {"O1": -1.03, "O2": -1.21}, "mean_basin_volumes_Å3": {"Rb": 25.8, "Pu": 18.2, "V": 7.6, "O": 17.8}}, "structure": {"cell": {"a": 6.083, "c": 7.903}, "sites": [["Rb", "1a", 0, 0, 0], ["Rb", "2d", "1/3", "2/3", 0.3045], ["Pu", "1b", 0, 0, 0.5], ["V", "2d", "1/3", "2/3", 0.7525], ["O", "2d", "1/3", "2/3", 0.9611], ["O", "6i", 0.1782, 0.8218, 0.6767]], "relaxed_in": "r²SCAN+U (U = 1 eV on Pu and 1 eV on V)", "starting_structure": "a calculated one from the Alexandria database"}, "ground_state": {"method": "r²SCAN+U", "program": "our DFT code", "energy_above_hull_meV_per_atom": 9, "magnetic_order": "ferromagnetic", "kind_of_order_is_decided_in_this_method": false}, "notes_on_the_results": {"notes": ["The remaining notes are on the crystal's structure and ground state.", "The ground state's moments on plutonium are the spins alone, without the orbital moments that spin–orbit coupling brings. The real moments on plutonium, and their order, may be quite different, or they may vanish.", "The magnetic order is undecided, since the lowest states are too close to rank with confidence.", "The gap depends on the order: in r²SCAN+U and on the same k-points, another state, with opposed spins and no net moment, has a gap that is 0.05 eV wider.", "An order of the f orbitals strains the crystal by up to 0.3% and shifts atoms by up to 0.02 Å, which is averaged out in the structure that is given."]}, "run_times": {"this_property": ["Our DFT code, r²SCAN+U single point with Bader charges (14 atoms, 144 k-points, spin-polarised): 33 s on 16 vCPUs (Intel Xeon)."]}}